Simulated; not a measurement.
{"formula": "MnNiSi", "space_group": "P2_1/m", "property": "Bader charges", "method": {"name": "r²SCAN, with Bader's analysis of the density", "program": "our DFT code", "known_error": "In our tests on over 100 crystals, our DFT code's and VASP's mean charges of an element differed by 0.01 e in the median, and by about 0.3 e at most, in perchlorates, where our DFT code's match a calculation with all the electrons."}, "notes": ["Sites are numbered by element in the order of the structure's list, and are given only where an element's atoms differ by 0.05 e or more.", "A Bader charge is not an oxidation state: in a salt it's usually smaller, and in an alloy it also counts how the atoms share the space.", "Our own script averages the atoms' charges, and gives any maximum of the density on a bond between two like atoms of a non-metal or metalloid to those atoms.", "Electrons between the atoms, as in an electride, count as an atom's unless the density has a maximum there.", "The remaining notes are on the crystal's structure and ground state.", "r²SCAN can give a metal moments that are too large, or that the real one lacks, and can choose the wrong order.", "r²SCAN's large moments on Mn made several metals' volumes over 5% too large in our tests."], "structure": {"cell": {"a": 5.984, "b": 3.533, "c": 10.259, "beta": 90.54}, "sites": [["Mn", "2e", 0.0206, 0.25, 0.2103], ["Mn", "2e", 0.5305, 0.25, 0.1166], ["Mn", "2e", 0.648, 0.25, 0.4214], ["Ni", "2e", 0.0072, 0.25, 0.5912], ["Ni", "2e", 0.1439, 0.25, 0.9587], ["Ni", "2e", 0.6376, 0.25, 0.7056], ["Si", "2e", 0.239, 0.25, 0.4167], ["Si", "2e", 0.2705, 0.25, 0.75], ["Si", "2e", 0.7617, 0.25, 0.9148]], "relaxed_in": "r²SCAN", "starting_structure": "a calculated one from the Alexandria database"}, "values": {"mean_charges_e": {"Mn": 0.69, "Ni": -0.57, "Si": -0.11}, "charges_of_unlike_sites_e": {"Ni1": -0.54, "Ni2": -0.59, "Ni3": -0.6, "Si1": -0.05, "Si2": -0.19, "Si3": -0.1}, "mean_basin_volumes_Å3": {"Mn": 10.8, "Ni": 12.3, "Si": 13.1}}, "ground_state": {"method": "r²SCAN", "program": "our DFT code", "energy_above_hull_meV_per_atom": 0, "magnetic_order": "ferromagnetic"}, "run_times": {"this_property": ["Our DFT code, r²SCAN single point with Bader charges (18 atoms, 440 k-points, spin-polarised): 2.9 min on 16 vCPUs (Intel Xeon)."]}}